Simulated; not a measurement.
{"fragment": "AlF", "formula": "AlF", "face": "W(110)", "about": "Part of a network of reactions for the thermal atomic layer deposition of W on itself. The slab was cut from the crystal at rev-vdW-DF2's lattice (a = 3.172 Å), and is 6.7 Å thick, with its lowest 50% of atoms held. In rev-vdW-DF2's tests of this slab with Cl, CO and an adatom, a finer k-mesh than the energies' moved an energy of adsorption by up to 0.04 eV (2.1%), a wider cell (where the site was the same) by 0.010 eV (0.5%), and more held layers by 0.02 eV (0.8%), where the percentages are of those energies' mean size.", "method": "Plane-wave PAW DFT. rev-vdW-DF2 made the structures and vibrations, from starts that learned potentials proposed, and r²SCAN+rVV10, optB88-vdW and RPBE are single points on those structures. optB88-vdW is close kin to rev-vdW-DF2, so their agreement shows little, and RPBE has no dispersion, so it binds large fragments too weakly. A star marks what is adsorbed. Each fragment is alone in its cell on a clean face, where a film that grows is crowded and rough. Energies are electronic, with no zero-point energy unless they say so. The slab is W64, with its lowest 32 atoms held, in a cell of 1.14 nm² by 22.5 Å, with a dipole correction. Its k-mesh is 3×3 for structures and 3×3 for energies, which are extrapolated from a Gaussian smearing of 0.2 eV. Each energy had a search for lower electronic states. rev-vdW-DF2's also tested for a magnet, and the other methods have spin only where it found one. Free molecules and solids were relaxed in rev-vdW-DF2 too, in cells and meshes of their own, and each method has one cutoff for them and the slab. Atoms count as bonded within 1.22 times the sum of their covalent radii plus 0.1 Å, and hollows of different stacking aren't told apart. Wavenumbers are with the slab held still, so by the reduced mass the stretch of a bond to one of its atoms is too low, by up to about half where that atom is much the lighter.", "search": "The learned potential PET-MAD relaxed 40 starts, which were made by docking it at random sites. It then tried 16 changes to the lowest. Another learned potential relaxed 48 more starts. DFT relaxed 1 of the proposed structures.", "known_errors": ["Against 9 binding energies of H, O and small molecules on Ru, Rh and Ir, derived from measurements, the mean absolute error was 0.33 eV (29% of the mean size) in rev-vdW-DF2, 0.49 (43%) in r²SCAN+rVV10, 0.33 (29%) in optB88-vdW and 0.29 (25%) in RPBE. In rev-vdW-DF2, all of them were too strong. RPBE's error is mostly that of NH₃ and two alkanes, which it binds too weakly or not at all. In rev-vdW-DF2, 7 differences between them of over 0.2 eV (0.61 on average) were 25% off, and 100% had the right sign. So rev-vdW-DF2 missed our pass mark (0.2 eV and 25%, with differences under 50% off and 85% right in sign). Trends between faces are barely tested. No measured case had a halogen, a precursor or a large ligand, or was on Mo or a compound.", "In all 26 whole reactions that were checked against tabulated enthalpies (of metal halides, carbonyls and RuO₄), all four methods put the way from the gaseous precursor to the film too far uphill, by a mean 1.6 to 1.9 eV a molecule (47% to 57% of the mean size). Their spread doesn't show this error, and how it's shared among the steps is unknown.", "A random 75 early fragments were searched again, about three times as hard and from another seed. In rev-vdW-DF2 that found a state over 0.1 eV lower (3% of a mean formation energy) in 6 of them, by at most 0.8 eV. The larger ones among them had had about 50 to 65 starts on PET-MAD, where later ones have 112."], "adsorption_energy_eV": {"reaction": "AlF(g) → AlF*", "rev-vdW-DF2": -2.65, "r²SCAN+rVV10": -3.21, "optB88-vdW": -2.57, "RPBE": -2.41, "range": "0.80 eV, 30% of their mean size (0.64 eV without RPBE)", "signs": "agree"}, "formation_energy_eV": {"reaction": "Al(solid) + HF(g) → AlF* + 0.5 H2(g)", "rev-vdW-DF2": -2.59, "r²SCAN+rVV10": -2.76, "optB88-vdW": -2.73, "RPBE": -2.36, "range": "0.40 eV, 15% of their mean size (0.17 eV without RPBE)", "signs": "agree"}, "desorption": {"about": "Whole, by detailed balance with an ideal gas, assuming that every collision sticks with no barrier, on 15 sites a nm². It may react sooner. The adsorbate's atoms vibrate harmonically on a rigid slab, with imaginary modes and those under 50 cm⁻¹ raised to that, which understates the entropy of what is loosely bound.", "°C": [200, 300, 400], "rev-vdW-DF2_zero_point_change_on_adsorbing_eV": 0.05, "free_energy_of_adsorption_at_10_Pa_eV": {"rev-vdW-DF2": [-1.49, -1.27, -1.04], "r²SCAN+rVV10": [-2.06, -1.83, -1.6], "optB88-vdW": [-1.42, -1.19, -0.97], "RPBE": [-1.26, -1.03, -0.8]}, "log10_rate_constant_per_s": {"rev-vdW-DF2": [-11.8, -7.1, -3.8], "r²SCAN+rVV10": [-17.8, -12.1, -8.0], "optB88-vdW": [-11.1, -6.4, -3.2], "RPBE": [-9.3, -5.0, -2.0], "range": [8.5, 7.1, 6.0], "range_without_RPBE": [6.7, 5.7, 4.8]}}, "in_rev-vdW-DF2": {"bonded": "Al to 4 W", "bonds_to_the_slab_Å": {"Al1–W(s)": [2.63, 2.63, 2.98, 2.98]}, "own_bonds_Å": {"Al1–F2": 1.66}, "bader_charge_e": 0.55, "bader_charges_e": {"Al1": 1.43, "F2": -0.88}, "work_function_eV": {"clean": 5.02, "with_it": 5.51}, "d_band_centre_of_the_bonded_atoms_when_clean_eV": 0.0, "largest_move_of_a_slab_atom_Å": 0.06, "wavenumbers_cm-1": "63 83 128 172 226 816", "structure_Å": "Al1 0.00 0.00 2.05; F2 0.00 0.00 3.71; W(s) -0.95 -1.34 -0.01; W(s) -1.81 1.28 0.06; W(s) 1.81 -1.28 0.06; W(s) 0.95 1.34 -0.01"}, "run_times": ["a search for a fragment's poses with the learned potential PET-MAD (66 atoms): 98 s on 16 vCPUs (Intel Xeon).", "relaxations with a learned potential, and not DFT (66 atoms): 6 s on one shared H100.", "rev-vdW-DF2 relaxation of a slab, 2 runs (64 to 66 atoms): 78 to 131 s each on 16 vCPUs (Intel Xeon).", "rev-vdW-DF2 single point on a slab, with a search for lower electronic states, 3 runs (64 to 66 atoms): 35 to 965 s each on 16 vCPUs (AMD EPYC, Intel Xeon).", "r²SCAN+rVV10 single point on a slab, with a search for lower electronic states, 2 runs (64 to 66 atoms): 102 to 196 s each on 16 vCPUs (AMD EPYC, Intel Xeon).", "optB88-vdW single point on a slab, with a search for lower electronic states, 2 runs (64 to 66 atoms): 59 to 75 s each on 16 vCPUs (AMD EPYC, Intel Xeon).", "RPBE single point on a slab, with a search for lower electronic states, 2 runs (64 to 66 atoms): 29 to 36 s each on 16 vCPUs (AMD EPYC).", "rev-vdW-DF2 force constants of an adsorbate by finite differences in the DFT code (66 atoms): 475 s on 16 vCPUs (Intel Xeon)."]}